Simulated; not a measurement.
{"film": "amorphous InGaZnO₄", "defect": "one H in an oxygen vacancy", "series": "Single H atoms in oxygen vacancies in amorphous InGaZnO₄, from site to site", "method": "Plane-wave PAW DFT in our DFT code, at the one k-point (¼, ¼, ¼) and at the film's own fixed lattice. r²SCAN found the structures, with the middle of a smooth cutoff at 330 eV in the searches and then at 540 eV. HSE06, DD-PBE0 and HISS are single points at those structures, at 510 eV. DD-PBE0 has 1/ε∞ = 0.276 of exact exchange, by the film's calculated ε∞, and HISS is a double range-separated hybrid. An even number of electrons was relaxed without spin, and then tested for a lower magnetic state in r²SCAN, but in the hybrids only at saddles with a narrow gap. \"HSE06, relaxed\" is no single point, but has each structure converged again in HSE06. At each charge DFT relaxed starting structures about the site, and for a full shell that stayed there a learned potential proposed more. The lowest form at the site was taken, which needn't be the lowest in the cell. Where hops were searched, it then settled, step by step, into any lower minimum that it reaches with its electrons kept, either over less than 0.2 eV or, if that minimum is no hop away, by a way no higher than its lowest hop. Values are for the settled form unless they say otherwise. Only forms with the H on metal were searched, and a hydroxyl beside trapped electrons may lie lower. Further electrons count as the defect's if a metal within 4.2 Å of the H has a good share of them, so their trap may be a new bond beside it. Some starts at −1 moved metals or an O by 1 to 3 Å to make room for one, and how fast such a form arises is unknown. The learned potential followed up only the first round of those starts, and only where that gave a new or lower form. A formation energy has the Fermi level at the conduction edge, counts O from ½O₂ and H from ½H₂ at rest, and has Kumagai and Oba's correction for a charge's images. A level (q/q′) is the Fermi level at which those charges tie. Levels are counted from the same method's conduction edge in the perfect cell, with its atoms at rest, so a negative one is in the gap and a positive one in the band. That edge is at Γ, from a 2×2×2 mesh. Electrons that spread over more than a quarter of the atoms are the band's, and give no value. Atoms' shares and charges, lengths and harmonic wavenumbers are r²SCAN's. A free energy adds the ideal gas and three modes for each atom that comes or goes, and no other change in the film's vibrations or edges. To see whether the glass itself had relaxed, each full shell's form was undone, with any missing O put back in the best of up to 25 holes. A form one hop away wasn't, and may include such a gain. It's the end of one of the lowest few hops, and others may end lower. In, Ga and Zn count as bonded to O within 2.65, 2.35 and 2.5 Å, and to H within 2.45, 2.2 and 2.25. A bond to O is broken or made if it passes that by 0.15 Å on both sides. Coordinates are in Å from the O, the vacant site, the H or the middle of two H.", "film's_making": "The film is modelled by 8 cubic, periodic and stoichiometric cells of 168 atoms, with no surface and no hydrogen of their own. A learned potential cooled each from a melt, at 10 K/ps from 1,900 to 700 K, at no pressure. r²SCAN relaxed the cells to zero pressure, though a cube keeps a shear stress of about 1 GPa, and aged them: it put a vacancy (neutral, and +2) or a proton at each O, or a hydride beside each metal atom, relaxed, undid that and relaxed again, and kept any form that was over 0.04 eV lower with no O–O or metal–metal bond. A wider search can still find lower ones. A sputtered or ALD film isn't made so, and its structure may differ.", "known_errors": "At 34 sites r²SCAN's search was repeated with twice the effort and another seed. Of their 60 forms, 49 kept their energy within 0.05 eV. Seven came out lower, by up to 0.4 eV (about 30% of r²SCAN's gap), and four higher, by up to 0.75. Forms in five compositions were relaxed again in cells eight times as large, in r²SCAN at the lower cutoff and with no new search. Some bare vacancies then gave their electrons to the band, and fell by 0.4 to 1.5 eV (30% of r²SCAN's gap or more), so the small cell can hold forms that a film wouldn't. They were all three neutral ones whose filled level lay within 0.3 eV of the conduction edge, three of 13 from there to 0.7, and seven of nine at +1 within 0.6, but none of 13 deeper forms. With electrons kept at the defect, 39 levels moved by 0.05 eV (root mean square; 4% of that gap), and 81 formation energies by 0.06, but 20 others, in which more than five atoms move over 0.5 Å, by 0.18 (15%). At the same structures, 16 r²SCAN levels differed in VASP by 0.04 eV, and 40 formation energies by 0.07 (root mean squares; 3 and 5% of the gap). From each method's conduction edge, 29 levels lay on average 0.57 eV higher in r²SCAN than in the RPA with G₀W₀'s edge, and 0.40 higher in HSE06 (19 and 14% of G₀W₀'s gap). DD-PBE0's and HISS's differed from the RPA's by 2 and 5% of it (root mean squares), though their gaps are 17% wider. Those tests were made before starts that rearrange the film were added at −1. With about twice the starts, that form's energy then stayed within 0.05 eV at 11 of 16 sites, fell at two, by up to 0.7 eV (about half of r²SCAN's gap), and rose at three, by up to 0.5. In cells eight times as large, 20 forms with two electrons trapped beside one H were relaxed again too. Five of the nine whose filled level lay over r²SCAN's conduction edge or within 0.3 eV of it gave them to the band, but none of 11 deeper ones. With their electrons kept, their levels moved by 0.05 eV (root mean square; 3% of r²SCAN's gap). ", "lab_check": "We found no measured thermodynamic level or formation energy of this defect in an amorphous film, so those and their trends with composition are unchecked. In crystalline ZnO, r²SCAN makes H on an O site a shallow donor, as is observed. Five of hydrogen's harmonic wavenumbers in crystalline ZnO and In₂O₃ were 5.3% from measured ones in r²SCAN (root mean square, with the stretches' anharmonicity taken out), which just misses our bar of 5%. This defect's two were 8% low and 5% high. HSE06's gap of amorphous InGaZnO₄ is 21% under measured ones, and DD-PBE0's and HISS's are 8 to 9% over.", "cell": {"atoms": "In24 Ga24 Zn24 O96", "side_Å": 12.84, "film's_density_g/cm³": 5.84}, "site": "cell 5, site 89 (InZn3), an O that was chosen at random, apart from its cell's others", "that_O_in_the_perfect_film": {"its_metals_(and_how_many_O_each_has)": "Zn at 1.95 Å (4 O), Zn at 1.99 Å (5 O), Zn at 2.07 Å (4 O), In at 2.08 Å (5 O)", "Bader_charge_e": -1.29, "electron's_potential_energy_over_the_mean_at_O_eV": 0.08, "atoms_within_3.5_Å_xyz": "O 0.00 0.00 0.00; Zn -0.52 1.86 0.31; Zn 0.96 0.04 -1.74; Zn 1.68 0.29 1.17; In -1.44 -1.50 0.13; O 2.70 -0.32 -0.41; O 1.29 2.23 1.00; O -2.82 0.30 -0.02; O 0.13 -1.67 -2.53; O -0.12 -3.16 -0.10; O -1.33 2.62 -1.38; O 1.38 -0.36 2.97; O -2.31 -1.49 2.05; Zn -0.62 -1.25 3.15"}, "cell's_gap_eV": {"r²SCAN": 1.36, "HSE06": 2.48, "DD-PBE0": 3.43, "HISS": 3.39, "HSE06, relaxed": 2.52}, "calculated_static_permittivity_in_the_correction": 13.1, "charges": [{"charge": "+1", "starting_structures": "28", "hydrogen_is": "H on metal", "hydrogen": [{"nearest_O_Å": 2.61, "its_metals": "Zn at 1.80 Å (4 O), Zn at 1.88 Å (3 O), In at 2.06 Å (4 O)", "Bader_charge_e": -0.48}], "from_the_chosen_site_Å": 0.34, "film's_change": {"furthest_move": "In by 0.82 Å", "move_over_0.5_Å": "1 In, 2 Zn and 2 O", "bonds_broken": "2 In–O and 1 Zn–O", "bonds_made": "1 In–O and 1 Zn–O"}, "atoms_within_3.5_Å_xyz": "H 0.00 0.00 0.00; Zn 1.11 -0.07 -1.42; Zn -0.51 1.71 0.59; In -1.31 -1.55 0.35; O -2.59 0.24 0.23; O 1.23 2.11 1.28; O 2.73 -0.44 -0.08; O 0.28 -1.75 -2.22; Zn 2.47 0.54 1.69; O -1.35 2.61 -0.94; O 0.08 -3.12 0.22; O 2.31 1.56 -1.81; O -2.05 -1.50 2.30; O 0.33 0.63 -3.40", "H's_wavenumbers_cm⁻¹": [1143, 989, 657], "formation_energy_eV": {"r²SCAN": 2.97, "HSE06": 3.03, "DD-PBE0": 3.47, "HISS": 3.75, "HSE06, relaxed": 3.04}, "of_which_the_images'_correction_in_r²SCAN_eV": 0.1, "to_add_for_a_free_energy_eV": {"for its O, against 0.2 bar of O₂": {"100 °C": -0.39}, "for its H, against 0.05 bar of H₂": {"100 °C": 0.29}, "note": "Those two gases can't be in equilibrium together. In H₂, water sets a far lower potential for O, which wasn't calculated."}}, {"charge": "0", "starting_structures": "10, of which 5 gave electrons to the conduction band and 2 trapped their charge elsewhere in the film", "hydrogen_is": "H on metal", "hydrogen": [{"nearest_O_Å": 2.647, "its_metals": "Zn at 1.65 Å (4 O), Zn at 2.11 Å (3 O), In at 2.25 Å (3 O)", "Bader_charge_e": -0.39}], "trapped_electrons": {"of_the_highest_filled_level": "In with 3 O has 21% (and gains 0.47 e), Zn with 3 O has 12% (and gains 0.19 e), Zn with 4 O has 7% (and gains 0.19 e)", "closest_of_those_metals": "In–Zn at 2.79 Å, against 3.26 in the perfect film"}, "has_settled_at_another_O_site": {"its_metals_(and_how_many_O_each_has)": "Zn at 1.98 Å (4 O), In at 2.06 Å (5 O), Zn at 2.08 Å (5 O), Zn at 2.21 Å (5 O)", "Bader_charge_e": -1.28, "electron's_potential_energy_over_the_mean_at_O_eV": 0.33}, "from_the_chosen_site_Å": 1.95, "film's_change": {"furthest_move": "O by 3.26 Å", "move_over_0.5_Å": "1 O, 2 Zn and 1 In", "bonds_broken": "2 In–O and 2 Zn–O", "bonds_made": "1 In–O and 4 Zn–O"}, "trapped_electrons'_Kohn–Sham_level_eV": {"r²SCAN": -0.02, "HSE06": -0.58, "DD-PBE0": -1.43, "HISS": -1.13, "HSE06, relaxed": -0.6}, "formation_energy_eV": {"r²SCAN": 4.34, "HSE06": 4.25, "DD-PBE0": 4.29, "HISS": 4.6, "HSE06, relaxed": 4.24}}, {"charge": "−1", "starting_structures": "74, of which 41 gave electrons to the conduction band, 2 trapped their charge elsewhere in the film and 4 went to another place or bonding", "hydrogen_is": "H on metal", "hydrogen": [{"nearest_O_Å": 2.324, "its_metals": "Zn at 1.58 Å (4 O), Zn at 1.90 Å (4 O)", "Bader_charge_e": -0.44}], "trapped_electrons": {"of_the_highest_filled_level": "In with 3 O has 24% (and gains 0.84 e), Zn with 3 O has 14% (and gains 0.30 e)", "closest_of_those_metals": "In–Zn at 2.58 Å, against 3.26 in the perfect film"}, "from_the_chosen_site_Å": 1.04, "film's_change": {"furthest_move": "O by 3.42 Å", "move_over_0.5_Å": "1 O, 1 Zn and 1 In", "bonds_broken": "2 In–O and 2 Zn–O", "bonds_made": "1 In–O and 4 Zn–O"}, "atoms_within_3.5_Å_xyz": "H 0.00 0.00 0.00; Zn 0.95 -0.30 -1.22; Zn -0.64 1.26 1.26; O -0.41 -0.49 2.23; O -1.42 2.25 -0.44; In -1.57 -1.87 1.22; O -0.02 -2.13 -1.79; Zn 1.52 -0.07 2.41; O 1.19 1.83 1.91; O -0.02 0.54 -2.86; O 2.25 1.42 -1.30; O -2.89 -0.02 0.97; In -1.94 1.25 -2.33; Ga 0.83 -3.32 -0.68", "H's_wavenumbers_cm⁻¹": [1769, 638, 523], "trapped_electrons'_Kohn–Sham_level_eV": {"r²SCAN": -0.52, "HSE06": -1.2, "DD-PBE0": -2.06, "HISS": -1.75, "HSE06, relaxed": -1.25}, "formation_energy_eV": {"r²SCAN": 4.34, "HSE06": 3.95, "DD-PBE0": 3.57, "HISS": 3.86, "HSE06, relaxed": 3.91}, "of_which_the_images'_correction_in_r²SCAN_eV": 0.08, "to_add_for_a_free_energy_eV": {"for its O, against 0.2 bar of O₂": {"100 °C": -0.39}, "for its H, against 0.05 bar of H₂": {"100 °C": 0.29}, "note": "Those two gases can't be in equilibrium together. In H₂, water sets a far lower potential for O, which wasn't calculated."}}], "level_(+1/−1)_from_the_conduction_edge_eV": {"r²SCAN": 0.68, "HSE06": 0.46, "DD-PBE0": 0.05, "HISS": 0.06, "HSE06, relaxed": 0.43}, "stable_charge_at_the_conduction_edge,_before_any_hop": {"r²SCAN": "+1", "HSE06": "+1", "DD-PBE0": "+1", "HISS": "+1", "HSE06, relaxed": "+1"}, "those_methods_agree_on_it": true, "formation_energy_of_this_site's_vacancy_with_no_H,_before_any_settling_elsewhere,_by_charge_eV": {"+2": {"r²SCAN": 3.17, "HSE06": 3.4, "DD-PBE0": 4.27, "HISS": 4.53, "HSE06, relaxed": 3.45}, "0": {"r²SCAN": 3.57, "HSE06": 3.36, "DD-PBE0": 3.44, "HISS": 3.91, "HSE06, relaxed": 3.33}}, "energy_of_filling_it_from_H₂,_for_each_H,_with_electrons_at_the_conduction_edge_eV": {"from charge 0 to +1": {"r²SCAN": -0.59, "HSE06": -0.33, "DD-PBE0": 0.03, "HISS": -0.16, "HSE06, relaxed": -0.29}, "from charge +2 to +1": {"r²SCAN": -0.19, "HSE06": -0.38, "DD-PBE0": -0.8, "HISS": -0.78, "HSE06, relaxed": -0.41}}, "repeats": [{"method": "Exact exchange with RPA correlation in our DFT code, on r²SCAN's orbitals, with a screening cutoff of 200 eV and at the same k-point and structures. The program warns of so coarse a mesh, but in one InGaZnO₄ cell a 2×2×2 one moved a level and two barriers by under 0.01 eV (about 1% of a barrier). The gap and the edge are G₀W₀'s, on r²SCAN, with a 2×2×2 mesh and a screening cutoff of 100 eV, and the images' correction is r²SCAN's.", "cell's_gap_eV": 2.97, "level_(+1/−1)_from_the_conduction_edge_eV": 0.14}], "notes": ["At charge +1, the film doesn't go back once the defect is undone, but in r²SCAN stays 0.21 eV over where it began.", "At charge 0, in r²SCAN, HSE06 and relaxed HSE06, the highest filled level lies over the conduction edge or within 0.6 eV of it, so in a larger cell the band may take its electrons.", "At charge −1, a start whose charge was trapped further off, and so doesn't count as this defect's, lay 0.2 eV lower in the search.", "At charge −1, the film doesn't go back once the defect is undone, but in r²SCAN stays 0.21 eV over where it began."], "note_on_the_runs": "A run of rough relaxations has up to four, with the time of all and the steps of the longest.", "run_times": ["rough r²SCAN relaxations of a search, in our DFT code, 39 runs (168 atoms): 52 to 2,821 s each on 4 vCPUs (AMD EPYC, Intel Xeon).", "relaxations with a learned potential, and not DFT, 2 runs (168 atoms): 7 to 8 s each on one shared H100.", "rough r²SCAN relaxations of a search, in our DFT code, 14 runs (168 atoms): 51 to 743 s each on 8 vCPUs (AMD EPYC, Intel Xeon).", "r²SCAN relaxation and single point, in our DFT code, 5 runs (168 atoms): 146 to 988 s each on 8 vCPUs (AMD EPYC, Intel Xeon).", "single points in HSE06, DD-PBE0, HISS, with the search for lower states, in our DFT code, 3 runs (168 atoms): 43 to 172 s each on one H100.", "HSE06 relaxation and single point, in our DFT code, 2 runs (168 atoms): 19 to 24 s each on one H200.", "r²SCAN force constants by finite differences, in our DFT code, 3 runs (168 atoms): 154 to 213 s each on 8 vCPUs (AMD EPYC).", "HSE06 relaxation and single point, in our DFT code, 2 runs (168 atoms): 27 to 69 s each on one H100.", "the molecule O₂ in each method, in our DFT code (2 atoms): 231 s on 8 vCPUs (AMD EPYC).", "the molecule H₂ in each method, in our DFT code (2 atoms): 114 s on 8 vCPUs (AMD EPYC).", "single point with r²SCAN, then GW, in our DFT code (168 atoms): 38 s on one H200.", "single point with r²SCAN, then the RPA, in our DFT code, 2 runs (168 atoms): 90 to 99 s each on one H100.", "r²SCAN relaxation and single point, in our DFT code (168 atoms): 12 s on one H200.", "single points in HSE06, DD-PBE0, HISS, with the search for lower states, in our DFT code (168 atoms): 46 s on one H200.", "single points in r²SCAN, HSE06, DD-PBE0, HISS, with the search for lower states, in our DFT code (168 atoms): 130 s on one H100.", "single points in HSE06, with the search for lower states, in our DFT code (168 atoms): 35 s on one H200."]}